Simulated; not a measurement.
{"formula": "K4SnSiS6", "space_group": "P1", "property": "band gap", "method": {"name": "HSE06, without phonons or spin–orbit coupling, but for the values that name the coupling", "program": "dft", "known_error": "In our tests on 150 semiconductors to which it gave 1 to 4 eV, HSE06 missed the measured gap by 0.3 eV on average, and was up to about 1 eV too narrow in ionic ones."}, "notes": ["HSE06's band edges were sought on its k-mesh, at points where the ground state's bands lie at or near their edges, and where its own levels pointed to a narrower gap. So a place that symmetry doesn't fix is usually taken from those bands, and is only rough.", "The change that spin–orbit coupling makes to the gap is from HSE06 made self-consistent with it.", "Coordinates of k are in the reciprocal axes of the conventional cell."], "structure": {"cell": {"a": 6.626, "b": 7.218, "c": 8.151, "alpha": 74.72, "beta": 71.91, "gamma": 66.56}, "sites": [["K", "1a", 0, 0, 0], ["K", "1a", 0.1807, 0.4104, 0.2538], ["K", "1a", 0.4489, 0.7441, 0.431], ["K", "1a", 0.7489, 0.6588, 0.8114], ["Sn", "1a", 0.4592, 0.2615, 0.8101], ["Si", "1a", 0.7402, 0.1398, 0.4331], ["S", "1a", 0.2525, 0.6026, 0.8415], ["S", "1a", 0.3964, 0.1488, 0.5761], ["S", "1a", 0.4701, 0.0062, 0.0545], ["S", "1a", 0.7276, 0.3653, 0.2118], ["S", "1a", 0.838, 0.2365, 0.6263], ["S", "1a", 0.9318, 0.8369, 0.4031]], "relaxed_in": "r²SCAN+rVV10", "starting_structure": "a calculated one from the Open Quantum Materials Database"}, "values": {"band_gap_eV": 3.59, "gap_type": "indirect, but nearly direct", "valence_top_at": "near k = (0.04, 0.39, 0.34)", "conduction_bottom_at": "Γ", "least_direct_gap_eV": 3.61, "least_direct_gap_at": "Γ", "band_gap_with_spin_orbit_eV": 3.58, "least_direct_gap_with_spin_orbit_eV": 3.61}, "ground_state": {"method": "r²SCAN+rVV10", "program": "dft", "energy_above_hull_meV_per_atom": 7, "band_gap_eV": 2.88, "band_gap_with_spin_orbit_eV": 2.88, "magnetic_order": "none"}, "run_times": {"this_property": ["HSE06 single point with band energies, 2 runs (12 atoms): 13 s (12 k-points, bands at 1 k-point) and 22 s (36 k-points, bands at 7 k-points) on 16 vCPUs (Intel Xeon).", "HSE06+SOC single point with band energies (12 atoms, 12 k-points, bands at 1 k-point): 89 s on 16 vCPUs (Intel Xeon).", "Together these used 33 vCPU-minutes."]}}